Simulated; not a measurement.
{"formula": "Sc12ZrIn3", "space_group": "P4/mmm", "property": "relaxed structure and formation energy", "method": {"name": "r²SCAN", "program": "dft", "known_error": "On alloys and other crystals with few anions or none in our tests, it missed measured formation enthalpies by 0.05 eV per atom and volumes by 1.5% on average. Its competing phases and elements may have used any of our builds. Put on one zero, their energies agreed within 0.13 meV per atom in nine of ten, but about one magnetic run in fifty ended in another state."}, "notes": ["A learned potential took the relaxation's first steps, and DFT finished it. No distortion of lower symmetry was looked for, except any that an order of spins or orbitals brings, so the crystal may be unstable against one.", "The hull is built from a list of measured and predicted phases of these elements, in the same method. Most of those were relaxed by a learned potential and then loosely by DFT, which in a few left the potential's cell as it was.", "In our tests the cohesive energies of 22 transition metals missed by 0.4 eV per atom on average, and a compound carries its elements' errors in proportion.", "The states at the Fermi level are averaged over about 0.1 eV.", "A label such as Sc1 counts that element's sites, in the structure's order.", "The formation energy is relative to hcp Sc (ferromagnetic in r²SCAN, unlike the real metal; the moments lower that metal by about 40 meV per Sc atom), ω-Zr (lower in r²SCAN than its usual form) and tetragonal In.", "Our list of phases has no other structure of this formula, so none was compared.", "r²SCAN can give a metal moments that are too large, or that the real one lacks, and can choose the wrong order."], "caution": "Some of these results are doubtful; see the notes after them.", "structure": {"cell": {"a": 4.547, "c": 18.169}, "sites": [["Sc", "1a", 0, 0, 0], ["Sc", "1b", 0, 0, 0.5], ["Sc", "2g", 0, 0, 0.2547], ["Sc", "4i", 0, 0.5, 0.1258], ["Sc", "4i", 0, 0.5, 0.3758], ["Zr", "1c", 0.5, 0.5, 0], ["In", "1d", 0.5, 0.5, 0.5], ["In", "2h", 0.5, 0.5, 0.2519]], "relaxed_in": "r²SCAN", "before_relaxation": {"source": "a calculated one from the Alexandria database", "space_group": "P4/mmm", "cell": {"a": 4.524, "c": 18.229}, "sites": [["Sc", "1a", 0, 0, 0], ["Sc", "1b", 0, 0, 0.5], ["Sc", "2g", 0, 0, 0.2533], ["Sc", "4i", 0, 0.5, 0.1248], ["Sc", "4i", 0, 0.5, 0.3756], ["Zr", "1c", 0.5, 0.5, 0], ["In", "1d", 0.5, 0.5, 0.5], ["In", "2h", 0.5, 0.5, 0.2521]]}}, "values": {"formation_energy_eV_per_atom": -0.252, "energy_above_hull_meV_per_atom": 36, "cohesive_energy_eV_per_atom": 4.08, "band_gap_eV": 0.0, "states_at_fermi_level_per_eV_per_atom": 0.7, "unenhanced_sommerfeld_coefficient_mJ_per_K2_per_mol_of_atoms": 1.64, "density_g_per_cm3": 4.31, "volume_Å3_per_atom": 23.47, "magnetic_order": "ferromagnetic", "kind_of_order_is_decided_in_this_method": false, "net_moment_μB_per_formula_unit": 4.89, "dimensions_of_bonding": 3, "is_polar": false, "nearest_neighbours_Å": {"Sc–Sc": 3.16, "Sc–In": 3.2, "Sc–Zr": 3.21}, "neighbours": {"Sc1": "4 Zr at 3.21 Å and 8 Sc at 3.22 Å [cuboctahedron]", "Sc2, Sc3 and Sc5": "8 Sc at 3.16 to 3.26 Å and 4 In at 3.20 to 3.22 Å [cuboctahedron]", "Sc4": "8 Sc (4 at 3.21, 2 at 3.22 and 2 at 3.26 Å), 2 Zr at 3.22 Å and 2 In at 3.23 Å [cuboctahedron]", "Zr": "12 Sc (4 at 3.21 and 8 at 3.22 Å) [cuboctahedron]", "In1 and In2": "12 Sc at 3.20 to 3.23 Å [cuboctahedron]"}, "lowest_mixture_of_other_formulas": [{"formula": "Sc3In", "space_group": "P6_3/mmc", "share_of_atoms": 0.75, "formation_energy_eV_per_atom": -0.382, "structure_is_from": "the Materials Project"}, {"formula": "Sc", "share_of_atoms": 0.18}, {"formula": "ScZr8", "space_group": "P6/mmm", "share_of_atoms": 0.07, "formation_energy_eV_per_atom": -0.02, "structure_is_by_analogy": true}], "energy_above_that_mixture_meV_per_atom": 36}, "notes_on_the_results": {"notes": ["The relaxed crystal is itself among the listed phases, one from Alexandria.", "The magnetic order is undecided, since the lowest states are too close to rank with confidence."]}, "run_times": {"relaxation_and_ground_state": ["The learned potential PET-MAD, first guess at the structure, which DFT may not use (16 atoms): 10 s on 4 vCPUs (AMD EPYC).", "r²SCAN single point, 2 runs (16 atoms): 18 s (144 k-points, light settings) and 22 s (32 k-points, spin-polarised) on 4 vCPUs (AMD EPYC).", "r²SCAN single point, 32 runs (spin-polarised): from 15 s (16 atoms, 144 k-points, light settings) to 4.4 min (32 atoms, 288 k-points) on 16 vCPUs (AMD EPYC), summing to 27 min.", "r²SCAN relaxation, 2 runs (16 atoms, 98 k-points, spin-polarised): 36 s (6 steps) and 44 s (4 steps) on 16 vCPUs (AMD EPYC).", "r²SCAN single point, with its SCF unconverged, 3 runs (32 atoms, 72 k-points, spin-polarised, light settings): 5.5 to 10 min each on 16 vCPUs (AMD EPYC), summing to 25 min.", "r²SCAN single point, 5 runs (32 atoms, 72 k-points, spin-polarised, light settings): 7.8 to 15 min each on 32 vCPUs, summing to 58 min.", "r²SCAN single point, 2 runs (32 atoms, 72 k-points, spin-polarised, light settings): 27 to 30 min each on 16 vCPUs (AMD EPYC).", "r²SCAN single point with band energies (32 atoms, 288 k-points, bands at 87 k-points, spin-polarised): 5.6 min on 16 vCPUs (AMD EPYC).", "Together these used 62 vCPU-hours."]}}